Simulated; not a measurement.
{"film": "amorphous In–Ga–Zn oxide (In:Ga:Zn = 3:1:1)", "defect": "one added H", "method": "Plane-wave PAW DFT in VASP 6.6.1, with the potentials In_d, Ga_d_GW, Zn, O and H, at 450 eV, in a periodic amorphous cell of about 72 metal atoms, made self-consistent at the one k-point (¼, ¼, ¼). Each run begins with a rough one in PBEsol, which in a charged cell gives a BRMIX warning, as it starts from neutral atoms. Every run is a single point at a structure that r²SCAN relaxed in our DFT code, in a cell that a learned potential had quenched. A defect's structure is a minimum from a search about one site. It needn't be the lowest there, nor its charge the stable one. The cell has one defect for about 100 O, and a uniform background cancels any charge. Its O are matched to the perfect film's by the least movement, which also names any vacant site, and a distance from the defect is from the nearest of that site and its H. r²SCAN and LAK are meta-GGAs, and HSE06 is a screened hybrid. A shift is a core electron's binding energy, as XPS sees it, less its element's mean in the perfect cell. An initial-state shift has no hole, and is that of the depth of r²SCAN's 1s level, for the metals too. A shift with the hole comes from the cost in total energy of taking an electron from one atom's O 1s, In 3d, Ga 2p or Zn 2p shell and out of the cell, while the valence electrons relax, without spin, and the atoms and the other core electrons are held. That cost less the 1s level's depth is set against its mean over eight O, or two atoms of that metal, drawn at random from the perfect cell, and the difference is added to the initial-state shift. A defect's cell is aligned with the perfect one on the levels of the half of the atoms that lie furthest from the defect. The atoms described are any hydroxyl's O, the nearest metal to any H on metal and, where electrons are trapped, the nearby metal or pair of metals whose spheres gain most s electrons in r²SCAN. Beside an H, those must also match the metals that hold the electrons in our DFT code. If that leaves no O or no metal, the most changed one is added, which is that within 4 Å whose 1s level the defect moves most, up or down. In, Ga and Zn count as bonded to O within 2.65, 2.35 and 2.5 Å, and to H within 2.45, 2.2 and 2.25, and H to O within 1.3.", "film's_making": "The film is modelled by 8 cubic, periodic and stoichiometric cells of 168 atoms, with no surface and no hydrogen of their own. A learned potential cooled each from a melt, at 10 K/ps from 1,900 to 700 K, at no pressure. r²SCAN relaxed the cells to zero pressure, though a cube keeps a shear stress of about 1 GPa, and aged them: it put a vacancy (neutral, and +2) or a proton at each O, or a hydride beside each metal atom, relaxed, undid that and relaxed again, and kept any form that was over 0.04 eV lower with no O–O or metal–metal bond. A wider search can still find lower ones. A sputtered or ALD film isn't made so, and its structure may differ.", "known_errors": "An initial-state shift can have the wrong sign beside a defect: in our first 450 or so defects, r²SCAN's hole added 0.4 to 1.0 eV at a hydroxyl, and took 0.3 to 1.0 eV from a metal with trapped electrons, 0.2 ± 0.1 from a hydride's metal and 0.1 ± 0.2 from an O beside a vacancy. Beside a charged defect that was alone, with no free carriers, the shifts would be roughly 0.2 eV higher for each positive charge and lower for each negative one, which can be 100% of them, and that isn't added. The few drawn atoms leave the zero of the shifts with a hole unsure by about 0.04 eV, or 8% of a shift of 0.5 eV. In five defects' cells, a cutoff of 600 eV or four k-points moved r²SCAN's shifts by at most 0.01 eV, or 2% of their mean size. Between gases, such shifts were within about 5% of those of PySCF with all electrons, though each metal had only two or three gases. No larger cell was tried, and no second code has repeated a film.", "lab_check": "Against hydroxyls' measured O 1s shifts in eight crystalline hydroxides and oxyhydroxides, r²SCAN's were 14% (0.16 eV) off on average, mostly too small, which passes our bar of 25%. LAK's and HSE06's were 12% off. In amorphous InGaZnO₄, ZnGa₂O₄ and ZnAl₂O₄, seven separations of O 1s from a metal's line, less the same in that metal's own oxide, were 92% (0.23 eV) off in r²SCAN, which misses that bar, though the sources themselves scatter by 0.1 to 0.3 eV. The shifts of metal–metal bonds in GaSe and InSe had the right sign and were 33% too small, but are too few for a test. No shift at a vacancy or a hydride was checked.", "series": "XPS shifts: added H atoms in amorphous In–Ga–Zn oxide (In:Ga:Zn = 3:1:1)", "cell": {"name": "cell 2, site 160", "atoms_with_no_defect": "In42 Ga14 Zn14 O98", "side_Å": 12.91, "film's_density_g/cm³": 6.27}, "charge": "−1", "hydrogen_is": "H on metal", "atoms_within_4_Å_of_the_defect_or_described_below,_by_their_numbers_in_this_cell,_xyz_in_Å": "H 168: 0.00 0.00 0.00; In 28: 1.53 0.52 0.66; In 2: -1.64 0.91 -1.02; O 160: -0.55 0.09 -2.56; O 92: -1.28 2.35 0.44; O 82: -2.64 -0.64 -0.06; O 145: 2.56 0.26 -1.38; O 83: -1.40 -0.92 2.43; O 121: 1.61 -1.17 2.29; In 26: -1.25 -2.60 1.13; O 113: 0.58 -3.15 0.16; O 77: 1.85 2.72 0.07; O 85: 1.33 1.68 2.69; In 14: 1.40 0.48 -3.22; O 84: 3.55 0.49 1.29; Ga 49: -2.40 2.52 1.90", "about_this_form": ["This form came from a search for H on metal, which usually isn't the lowest at this charge: in r²SCAN a hydroxyl beside a metal–metal bond is often lower.", "The film doesn't go back once this defect is undone, so its changes include a lasting rearrangement."], "atoms": [{"line": "O 1s of atom 121", "is": "the most changed O within 4 Å", "neighbours_(and_how_many_O_each_metal_has)": "In at 2.14 Å (6 O), In at 2.19 Å (6 O), In at 2.21 Å (6 O), In at 2.35 Å (5 O)", "from_the_defect_Å": 3.03, "in_the_perfect_film": "In at 2.14 Å (6 O), In at 2.18 Å (5 O), In at 2.21 Å (6 O), In at 2.28 Å (6 O)", "moved_from_there_Å": 0.06, "initial-state_shift_in_r²SCAN_eV": -0.49, "of_which_the_change_from_the_perfect_film_eV": -0.23, "shift_with_the_hole_eV": {"r²SCAN": -0.63, "LAK": -0.64, "HSE06": -0.66}}, {"line": "In 3d of atom 28", "is": "the nearest metal to an H on metal", "neighbours": "O at 2.12, 2.30, 2.30, 2.35 and 2.35 Å; H at 1.74 Å; nearest metal In at 3.01 Å", "from_the_defect_Å": 1.74, "in_the_perfect_film": "O at 2.06, 2.14, 2.27, 2.28, 2.35 and 2.37 Å; nearest metal In at 3.04 Å", "moved_from_there_Å": 0.14, "initial-state_shift_in_r²SCAN_eV": 0.23, "of_which_the_change_from_the_perfect_film_eV": 0.15, "shift_with_the_hole_eV": {"r²SCAN": 0.03, "LAK": 0.04, "HSE06": -0.01}}], "other_atoms_within_4_Å": {"columns": "the atom (and its neighbours), its distance from the defect in Å, its initial-state shift in r²SCAN, and the change in that from the perfect film, in eV", "rows": ["In 2 (4 O and 1 H, was 5 O) 2.14 0.39 0.33", "O 160 (In3) 2.62 0.32 0.17", "O 92 (In2Ga) 2.71 0.28 0.05", "O 82 (In2Ga, was In3Ga) 2.72 0.20 -0.10", "O 145 (In2GaZn) 2.92 0.03 0.00", "O 83 (In3) 2.95 -0.79 -0.13", "In 26 (5 O) 3.10 0.08 0.07", "O 113 (In3) 3.21 -0.60 -0.15", "O 77 (In3Zn) 3.29 -0.04 -0.09", "O 85 (In3Zn) 3.44 -0.02 0.07", "In 14 (6 O) 3.55 0.13 0.05", "O 84 (In2GaZn) 3.80 -0.48 0.10", "Ga 49 (4 O) 3.96 0.10 0.09"]}, "initial-state_shifts_in_r²SCAN_of_the_cell's_98_O": {"mean_change_from_the_perfect_film_of_the_10_within_4_Å_eV": -0.03, "greatest_eV": {"here": 0.82, "at_the_same_sites_in_the_perfect_film": 0.88}, "number_over_+0.8_eV": {"here": 1, "at_the_same_sites_in_the_perfect_film": 1}}, "rough_addition_to_the_shifts_beside_the_defect_if_it_were_alone,_with_no_background_or_free_carriers,_as_a_point_charge_in_the_film's_calculated_static_permittivity_eV": -0.19, "mean_seconds_for_one_hole_on_16_vCPUs,_with_the_last_two_starting_from_r²SCAN's_orbitals": {"the start in PBEsol": 194, "r²SCAN": 338, "LAK": 418, "HSE06": 2408}, "run_times": ["r²SCAN ground state, with core levels and field gradients, in VASP, 2 runs (168 to 169 atoms): 664 to 708 s each on 16 vCPUs (AMD EPYC).", "single points with a core hole in r²SCAN, then LAK, then HSE06, in VASP, 2 runs (169 atoms): 3,299 to 3,419 s each on 16 vCPUs (AMD EPYC).", "LAK ground state, with core levels and field gradients, in VASP (169 atoms): 865 s on 16 vCPUs (AMD EPYC).", "HSE06 ground state, with core levels and field gradients, in VASP (169 atoms): 3,224 s on 16 vCPUs (AMD EPYC)."]}